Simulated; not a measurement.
{"property": "adsorption energy", "adsorbate": "AlMe2Cl", "adsorbate_name": "chlorodimethylaluminium", "adsorbate_formula": "C2H6AlCl", "surface": "bare rutile SnO₂(110)", "series": ["Adsorption of the methylaluminium chlorides on bare rutile SnO₂(110), changing the number of Cl", "Adsorption of compounds of Al on bare rutile SnO₂(110), changing the ligands", "Adsorption of AlMe2Cl on bare oxides, changing the oxide", "Adsorption of AlMe2Cl on the bare (110) faces of rutile oxides, changing the metal", "Adsorption of AlMe2Cl on rutile SnO₂(110), changing how the surface is ended"], "definition": "The energy of the slab with one adsorbate, less those of the relaxed clean slab and the free adsorbate, so that a negative one means binding. It has no zero-point, thermal or spin–orbit term.", "method": "Plane-wave PAW DFT, with a dipole correction and Gaussian smearing of 0.01 eV, extrapolated to none. r²SCAN+rVV10 relaxed the slabs at a cutoff of 570 eV with the Γ point. rev-vdW-DF2, RPBE-D3, HSE06-D3 and ωB97M-V are self-consistent single points on those structures, at 510 eV (570 for ωB97M-V). D3 is the dftd3 library's, with zero damping for RPBE and Becke–Johnson damping for HSE06. The free adsorbate is in a box, at Γ, relaxed from a conformer that the learned potential OrbMol chose. The DFT code's cutoffs are the middle of a smooth edge, and its single points have its search for lower electronic states. The slab's runs have no spin, and that with the adsorbate was tested for a magnetic state.", "slab": "The slab was cut from the bulk crystal, with 4 trilayers, of which the lowest 2 are held. Its back is bare and relaxed. Its cell has 96 O and 48 Sn, and one adsorbate on one side, which is 0.78 per nm².", "search": "The learned potential PET-MAD with D3 and another learned potential proposed poses from 240 starts and 48 further moves. DFT took a few steps in 12 trials, and went on to relax 4. The search was for the whole molecule, and didn't look for its reactions, whose products may lie much lower. Starts were put in contact, so a barrier may lie between the gas and a structure here.", "known_errors": "Against 25 measured energies of small molecules on bare MgO, TiO₂ and ZnO, r²SCAN+rVV10 passed our check. It missed them by 0.12 eV on average (20% of their mean), always binding too strongly, and changes between like cases by 0.08 eV (23%). The other methods' errors in the energies were 9% in rev-vdW-DF2, 17% in RPBE-D3, 24% in HSE06-D3 and 19% in ωB97M-V. None of those adsorbates had Al or Cl, so this case counts as unchecked. In 76 adsorptions of molecules on silicon and, less often, its oxide and nitride, mostly weak ones, the mean differences from our values corrected to CCSD(T) were 8% (0.05 eV) for r²SCAN+rVV10, 10% for rev-vdW-DF2, 12% for ωB97M-V, 15% for RPBE-D3 and 17% for HSE06-D3. In 70 random cases, two searches that were at least as thorough as this one differed by over 0.05 eV in five (by up to 1.2 eV, or about 50%), and in a sixth only one of them found a minimum with the molecule whole. So a lower structure is missed in a few per cent or more. In 25 cases, 1.3 to 2 times the area moved the energy by 0.02 eV on average (1%), and 0.19 at most. In 27 cases on nine crystalline faces, a slab half as thick again moved it by 0.01 eV on average (1%) and 0.08 at most, but on rutile TiO₂(110) the thickness moved it by up to 0.3 eV (12%).", "notes": ["Binding on this face changes with the number of layers. On the bare slab, split water is bound about 0.1 eV (6%) more weakly than with five or six.", "The energies count from a single molecule, but its vapour can be largely dimers or larger clusters, from which it would bind less strongly."], "doubts": ["Some of these results are doubtful; see the notes after them."], "adsorption_energy_eV": {"r²SCAN+rVV10": -2.97, "rev-vdW-DF2": -2.57, "RPBE-D3": -2.38, "HSE06-D3": -3.06, "ωB97M-V": -3.05}, "agreement": "The 5 functionals agree on the sign. They span 0.68 eV, or 23% of r²SCAN+rVV10's value.", "the_same_from_half_of_[AlMe2Cl]2_eV": {"r²SCAN+rVV10": -2.25, "rev-vdW-DF2": -1.93, "RPBE-D3": -1.81, "HSE06-D3": -2.35, "ωB97M-V": -2.36}, "lower_product_from_another_start": {"about": "So in r²SCAN+rVV10 the whole adsorbate is at best metastable. The barrier to this wasn't calculated and may be high, and other products may lie lower.", "mesh": "This state may have a partly filled band, so it and the clean slab also had single points with a Γ-centred 3×3 mesh. Those raise its energy in r²SCAN+rVV10 by 0.90 eV (18% of the first value), and give the values here. A rise from filling a band belongs to this coverage, and would be smaller for a more dilute adsorbate.", "binding": "It is split into CH3AlCl (bonded to the surface's O) and CH3 (bonded to the surface's O). Within the adsorbate 1 Al–C bond opened.", "energy_from_the_same_zero_eV": {"r²SCAN+rVV10": -4.18, "rev-vdW-DF2": -4.42, "RPBE-D3": -3.95, "HSE06-D3": null, "ωB97M-V": null}, "why_null": {"HSE06-D3": "It was run only on the first mesh, which is too coarse for this state.", "ωB97M-V": "This state may have a partly filled band, which a hybrid with full exchange at long range doesn't suit."}, "the_same_on_the_first_mesh_which_is_too_coarse_eV": {"r²SCAN+rVV10": -5.07, "rev-vdW-DF2": -5.31, "RPBE-D3": -4.84, "HSE06-D3": -5.0, "ωB97M-V": null}}, "log10_of_the_desorption_rate_per_s": {"about": "Only an estimate, which takes the binding energy for the barrier. Its prefactor of 1e16 per second is assumed, and could be off by two or three powers of ten. Each 0.1 eV of error in the energy is about another, and r²SCAN+rVV10 mostly binds too strongly, so the true rate is probably higher, and may lie outside the range. A reaction may come first.", "150 °C": {"r²SCAN+rVV10": -19, "range_over_the_functionals": [-20, -12]}, "300 °C": {"r²SCAN+rVV10": -10, "range_over_the_functionals": [-11, -5]}}, "in_r²SCAN+rVV10": {"geometry": {"about": "A bond here is a distance within 0.4 Å of the sum of two covalent radii, or 0.3 Å with H.", "binding": "Its Al is bonded to 1 O of the surface; its Cl is bonded to 1 Sn of the surface.", "bonds_to_the_surface": {"adsorbate Al (which had bonds to 2 C and 1 Cl) to surface O (which had bonds to 2 Sn)": {"ang": [1.82], "bond_index_ICOBI": [0.56]}, "adsorbate Cl (which had bonds to 1 Al) to surface Sn (which had bonds to 5 O)": {"ang": [2.48], "bond_index_ICOBI": [0.54]}}, "height_of_its_lowest_Cl_over_the_outermost_O_ang": 1.07, "its_most_changed_bonds_free_and_adsorbed_ang": {"Al–Cl": [[2.112, 2.429]]}, "angles_free_and_adsorbed_deg": {"at its bonded Al": [[116.4, 116.5, 127.1], [101.8, 101.8, 122.0]]}, "largest_move_in_the_slab_but_for_H_ang": {"Sn": 0.16}, "shortest_distance_to_its_periodic_images_ang": 7.35}, "parts_of_the_energy_eV": {"straining_the_slab": 0.6, "straining_the_adsorbate": 1.18, "joining_the_two_in_those_shapes": -4.75}, "rVV10's_term_within_the_whole_eV": -0.4, "bader_charges_e": {"net_on_the_adsorbate's_atoms": 0.22, "at_its_closest_bonds_before_and_after": {"adsorbate Al (which had bonds to 2 C and 1 Cl)": [2.36, 2.42], "surface O (which had bonds to 2 Sn)": [-1.22, -1.45], "adsorbate Cl (which had bonds to 1 Al)": [-0.85, -0.69], "surface Sn (which had bonds to 5 O)": [2.53, 2.54]}}, "dipole_of_the_free_adsorbate_debye": 2.09, "shift_of_the_vacuum_level_on_adsorption_eV": -0.01, "structure": {"about": "In Å, from the slab's nearest atom, with z along the outward normal.", "cell_ang": [[11.709, 0.0, 0.0], [4.018, 10.997, 0.0], [0.0, 0.0, 34.0]], "adsorbate": ["Al -0.43 0.61 1.66", "C -1.72 -0.50 2.59", "H -2.66 -0.65 2.06", "H -1.95 -0.03 3.56", "H -1.33 -1.50 2.80", "C 1.06 1.45 2.59", "H 1.86 0.74 2.80", "H 0.70 1.82 3.56", "H 1.52 2.28 2.06", "Cl -1.77 2.54 1.05"], "nearest_atoms_of_the_slab": ["O 0.00 0.00 0.00", "Sn -1.84 2.64 -1.43", "O 2.70 1.70 -0.05", "O -2.53 -1.96 -0.05", "O -2.45 0.65 -1.42", "O 0.23 2.53 -1.42", "O -3.91 2.72 -1.38", "O -1.22 4.60 -1.38", "Sn -1.27 -1.05 -1.27", "Sn 1.42 0.84 -1.27", "O -3.76 5.37 -0.03"]}}, "orbital_levels_from_the_vacuum_eV": {"about": "A thin slab's edges differ from a thick crystal's, and may be those of either face. An empty level within 1.2 eV of the vacuum is left out.", "r²SCAN+rVV10": {"clean_slab_over_the_whole_zone": {"highest_filled": -7.83, "lowest_empty": -6.4}, "free_adsorbate": {"highest_filled": -6.88}, "with_the_adsorbate_on_the_mesh": {"highest_filled": -6.74, "lowest_empty": -6.36, "shares_of_those_on_the_adsorbate": [0.97, 0.01]}}, "HSE06": {"clean_slab_over_the_whole_zone": {"highest_filled": -8.64, "lowest_empty": -6.22}, "free_adsorbate": {"highest_filled": -7.51}, "with_the_adsorbate_on_the_mesh": {"highest_filled": -7.33, "lowest_empty": -6.2, "shares_of_those_on_the_adsorbate": [0.97, 0.01]}}}, "notes_on_the_results": {"doubts": ["In the product from another start the highest filled level lies on the slab, and in HSE06 is 1.8 eV above that of the clean one, when both are counted from the vacuum on the slab's far side. That is close to the clean one's gap on the relaxations' mesh (2.4 eV), given that a transfer of charge also shifts the bands. So electrons have probably gone into the slab's conduction band. That energy may then depend more than usual on the coverage and the functional, and a self-trapped state, which could be lower, wasn't searched for."]}, "runs_below": "They are those on the slab with its adsorbate, and any that ran out of memory. The references' had like inputs, and are left out with their warnings. The first steps were stopped after six on purpose, which the DFT code can call a failure.", "run_times": ["relaxations with a learned potential, and not DFT (154 atoms): 48 s on one shared H100.", "search for poses with the learned potential PET-MAD-S 1.6.0 and D3 (154 atoms): 2,452 s on 16 vCPUs (AMD EPYC).", "r²SCAN+rVV10 first steps from several poses in the DFT code, 4 runs (154 atoms): 339 to 695 s each on 8 vCPUs (AMD EPYC, Intel Xeon).", "r²SCAN+rVV10 relaxation, 4 runs (154 atoms): 259 to 446 s each on 8 vCPUs (AMD EPYC).", "run in the DFT code that needed more memory, 3 runs: 62 to 223 s each on 8 vCPUs (AMD EPYC).", "r²SCAN+rVV10 single point, 3 runs (154 atoms): 106 to 374 s each on 16 vCPUs (AMD EPYC, Intel Xeon).", "rev-vdW-DF2 and RPBE single points, 2 runs (154 atoms): 91 to 110 s each on 8 vCPUs (AMD EPYC).", "HSE06 single point, 2 runs (154 atoms): 16 s each on one H200.", "ωB97M-V single point, 2 runs (154 atoms): 36 s each on one H200.", "rev-vdW-DF2 single point (154 atoms): 217 s on 16 vCPUs (Intel Xeon).", "RPBE single point (154 atoms): 301 s on 16 vCPUs (Intel Xeon)."]}